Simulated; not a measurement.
{"formula": "Ca3GeO", "space_group": "Pnma", "property": "lattice thermal conductivity", "of": {"temperature_K": 300}, "method": {"name": "the phonons' Boltzmann equation with three-phonon, four-phonon and isotope scattering, and wave-like tunnelling between branches, on forces from r²SCAN", "program": "The DFT code, phono3py 4.13 and FourPhonon 1.3, with our own scripts for the force constants", "known_error": "In our test of r²SCAN near 300 K on 44 crystals that are bonded in three dimensions, it lay typically 13% above single crystals' measured values and 50% above polycrystals', and one in ten was off by a factor of 2."}, "notes": ["The conductivity is a mean over directions, for the perfect lattice as it is at 0 K, whether or not that survives to this temperature.", "The force constants were fitted to the forces in 70 randomly displaced supercells, with Born charges found by perturbation theory with r²SCAN.", "The strongest bonds set the cubic forces' share, which says little of a loosely held atom.", "The carriers' medians are weighted by the heat that each mode carries, and that of the free path needn't be the product of the other two. These medians follow whichever modes still carry the heat, so more scattering can raise them.", "Branches are counted from the lowest at each wavevector.", "The phonons' mesh has 405 wavevectors, and a listed mode's share of the heat is that of all its equivalent wavevectors together. The modes nearest Γ also stand for the longer waves that the mesh misses, so their shares, and those of the lowest frequencies, depend on the mesh.", "Tunnelling between branches is in the conductivity, and is left out of the shares of the heat and of the medians.", "The grains' walls are taken to scatter every phonon. The values by axis within one grain have the bulk crystal's tunnelling.", "An element's sites are numbered in the order in which the structure lists them.", "Wavevectors q are in the reciprocal axes of the conventional cell."], "caution": "The crystal's structure or ground state is in some doubt; see the notes after the results.", "structure": {"cell": {"a": 6.649, "b": 9.413, "c": 6.669}, "sites": [["Ca", "4c", 0.002, 0.25, 0.0384], ["Ca", "8d", 0.2353, 0.0195, 0.7353], ["Ge", "4c", 0.4934, 0.25, -0.0011], ["O", "4a", 0, 0, 0]], "relaxed_in": "r²SCAN", "starting_structure": "a measured one from the Crystallography Open Database"}, "values": {"conductivity_W_per_m_K": 2.9, "conductivity_by_axis_W_per_m_K": {"a": 2.9, "b": 2.7, "c": 3.0}, "isotopically_pure_conductivity_W_per_m_K": 2.9, "conductivity_in_100_nm_grains_W_per_m_K": 2.6, "conductivity_by_axis_within_one_100_nm_grain_W_per_m_K": {"a": 2.7, "b": 2.4, "c": 2.7}, "frequency_below_which_heat_is_carried_in_100_nm_grains_cm-1": {"50%": 105, "90%": 307}, "percent_of_heat_by_the_lowest_three_branches_in_100_nm_grains": 23, "lattice_thermal_diffusivity_mm2_per_s": 1.6, "isochoric_heat_capacity_MJ_per_m3_K": 1.81, "heat_carriers": {"median_free_path_nm": 3.6, "median_speed_km_per_s": 2.2, "median_lifetime_ps": 1.8, "percent_of_heat_capacity_that_carries_half_the_heat": 9.8}, "frequency_below_which_heat_is_carried_cm-1": {"50%": 94, "90%": 299}, "percent_of_heat_by_frequency_cm-1": {"0 to 50": 20, "50 to 100": 33, "100 to 150": 10, "150 to 200": 13, "200 to 250": 12, "250 to 300": 3, "300 to 350": 4, "350 to 400": 5, "over 400": 1}, "percent_of_heat_by_branch": {"1": 6, "2": 15, "3": 6, "4": 7, "5": 4, "6": 7, "7 to 60": 55}, "modes_that_carry_the_most_heat": [{"branch": 2, "at": "q = (0, 0, 1/9)", "equivalent_wavevectors": 2, "frequency_cm-1": 22, "speed_km_per_s": 3.8, "lifetime_ps": 42, "percent_of_heat": 2.1}, {"branch": 2, "at": "q = (0, 1/5, 0)", "equivalent_wavevectors": 2, "frequency_cm-1": 27, "speed_km_per_s": 3.7, "lifetime_ps": 29, "percent_of_heat": 1.8}, {"branch": 2, "at": "q = (1/9, 0, 1/9)", "equivalent_wavevectors": 4, "frequency_cm-1": 30, "speed_km_per_s": 3.5, "lifetime_ps": 18, "percent_of_heat": 1.3}, {"branch": 4, "at": "q = (0, 0, 1/9)", "equivalent_wavevectors": 2, "frequency_cm-1": 34, "speed_km_per_s": 5.5, "lifetime_ps": 12, "percent_of_heat": 1.2}, {"branch": 2, "at": "q = (1/9, 1/5, 1/9)", "equivalent_wavevectors": 8, "frequency_cm-1": 40, "speed_km_per_s": 3.6, "lifetime_ps": 7.3, "percent_of_heat": 1.1}, {"branch": 4, "at": "q = (1/9, 0, 0)", "equivalent_wavevectors": 2, "frequency_cm-1": 35, "speed_km_per_s": 5.9, "lifetime_ps": 9.4, "percent_of_heat": 1.1}, {"branch": 6, "at": "q = (0, 1/5, 1/9)", "equivalent_wavevectors": 4, "frequency_cm-1": 54, "speed_km_per_s": 5.1, "lifetime_ps": 6.0, "percent_of_heat": 1.1}, {"branch": 6, "at": "q = (0, 1/5, 0)", "equivalent_wavevectors": 2, "frequency_cm-1": 44, "speed_km_per_s": 5.6, "lifetime_ps": 7.3, "percent_of_heat": 1.1}], "heat_capacity_weighted_anharmonic_linewidth_percent_of_frequency": 2.3, "cubic_forces_at_classical_thermal_displacements_percent_of_harmonic": 15, "four_phonon_percent_of_heat_carrying_phonons_scattering": 15, "tunnelling_percent_of_conductivity": 15}, "ground_state": {"method": "r²SCAN", "program": "dft", "energy_above_hull_meV_per_atom": 0, "magnetic_order": "none"}, "notes_on_the_results": {"notes": ["The conductivity would be 18% higher without four-phonon scattering, and 2% lower in the relaxation-time approximation.", "Our own correction for the longest sound waves, which phono3py's mesh samples poorly, gives 6% of the conductivity.", "Tunnelling isn't calculated again for the mean values without four-phonon scattering, with one isotope of each element and in grains, but is held at 0.43 W/(m K).", "By the fitted force constants, the lowest optical mode at Γ is 26 cm⁻¹, with 99% of its kinetic energy on Ca (51% on Ca1 and 48% on Ca2); and the lowest mode of the waves that double the cell, at q = (0, 1/2, 0), is 32 cm⁻¹, with 89% of its kinetic energy on Ca (88% on Ca2) and 11% on Ge. Under 40 cm⁻¹ the fit can be off by tens of cm⁻¹, and can hide a weak instability.", "A separate calculation of its harmonic spectrum, by frozen waves, found no imaginary mode at its own wavevectors.", "The remaining notes are on the crystal's structure and ground state.", "In r²SCAN, a gap as narrow as this crystal's is often half the real one, or less."]}, "run_times": {"this_property": ["Drawing of randomly displaced supercells: 2 s on 4 vCPUs (AMD EPYC).", "r²SCAN single point, 74 runs: from 34 s (60 atoms, 18 k-points) to 2.5 min (100 atoms, 18 k-points) on 16 vCPUs, summing to 1.7 h.", "r²SCAN DFPT permittivity and Born charges with their ground state (20 atoms, 96 k-points, 567-point k-mesh for the density and further k-points of its own for the field's response): 11 min on 16 vCPUs (AMD EPYC).", "phono3py and FourPhonon, phonon Boltzmann transport with three-phonon scattering and randomly sampled four-phonon processes, after a fit of force constants to given forces (20 atoms, 405 three-phonon q-points): 4.9 min on 16 vCPUs (Intel Xeon).", "Together these used 32 vCPU-hours."]}}